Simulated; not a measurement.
{"molecule": "ClO3", "what": "The cross section and rate for the ionisation of chlorine trioxide by electrons, with its polarisability, in the gas", "formula": "ClO3", "about": "Each species is calculated as one molecule in vacuum, in its lowest form found. Molecules are chosen to fill series, and some have never been made.", "series": ["The ions of MO3, in the gas"], "method": {"structure": "The lowest form found of the neutral, a doublet, from starts that the learned potential OrbMol-v2 proposed. It was relaxed in ωB97X-D3(BJ), in PySCF.", "cross_section": "The binary-encounter-Bethe (BEB) model of Kim and Rudd (Phys. Rev. A 50, 3954), a formula with no fitted constant, on the binding and kinetic energies of Hartree–Fock orbitals from PySCF 2.15.1. Those are in def2-TZVP. The level with the largest share (98%) of the orbital that ωB97X-D3(BJ)'s ion lacks is moved to ωB97M-V's vertical ionisation energy, as is any that lies above that, and the others keep Hartree–Fock's energies, which are often too deep. The rates depend strongly on those levels, so they're rougher than the peak. It's the total over all the ions that a collision gives, but leaves out excitation followed by autoionisation. Orbitals of like energies are listed together. Atoms beyond Ne have that basis uncontracted, and SBKJC core potentials, after Huo and Kim (Chem. Phys. Lett. 319, 576). Ionisation from those cores is left out.", "on_G₀W₀'s_levels": "The same sum, on ωB97X-D3(BJ)'s orbitals in that basis, with their binding energies from PySCF's G₀W₀ (density-fitted, by analytic continuation), and with no level moved. Each estimates a band of the photoelectron spectrum, without spin–orbit coupling, though beyond about 20 eV a real band often breaks up into satellites. Levels that DFT puts deeper than 40 eV only keep DFT's energies, and are marked so. A level's make-up is Löwdin's, in the free atoms' orbitals. Each spin has levels of its own, which only roughly stand for the ion's multiplets.", "dipole_and_polarisability": "ωB97M-V without its VV10 term, in PySCF, with all electrons in x2c-TZVPPall and diffuse functions. The polarisability is the electronic part alone, from the dipole in small static fields."}, "checks_against_measurements": ["On 13 measured peak cross sections of main-group molecules (etchants, CO2 and halides of Si, Ga, Ge and Sn), BEB on Hartree–Fock's levels is off by a mean of 1.54 Å² (20.6%), and it misses the limits that were set beforehand (20% in values, 50% in their differences, and 85% of those with the right sign). Its mean signed error is -9.8%, and its largest is 3.71 Å². Its differences between related molecules are 38% off, and 10 of the 11 that are clearly not zero have the right sign. On those 13, BEB on G₀W₀'s levels is off by 22.7%, and misses the limits too. On 7 more (alcohols, oxides of nitrogen and C2H2), which are too few to judge, the two are off by 12.5% and 20.6%, or 16.1% and 19.5% with a rough value for SiMe4.", "The rates, and the cross sections away from the peak, aren't checked.", "On 240 measured photoelectron bands up to 20 eV, of 50 small closed-shell molecules with no metal (matched in order), G₀W₀ is off by a mean of 0.24 eV (1.6%) and at most 1.0 eV, which passes the limit of 3% that was set beforehand. On 58 measured first bands of closed shells, many with heavy atoms, G₀W₀ is off by a mean of 0.15 eV (1.3%) and at most 0.5 eV, which passes the limit of 3% that was set beforehand. Radicals' aren't checked.", "On 16 measured polarisabilities (of hydrides, halides, three metallocenes and OsO4), ωB97M-V is off by a mean of 0.31 Å³ (3.6%), which passes the limit of 6% that was set beforehand, as do its trends. It had no case like this one, so this counts as unchecked."], "vertical_ionisation_energy_eV": {"ωB97M-V": 12.15, "PBE0-D3(BJ)": 12.22, "r²SCAN-D4": 12.0, "B2GP-PLYP-D3(BJ)": 11.92, "CCSD(T)": 11.87}, "Hartree–Fock_orbitals_[binding_eV,kinetic_eV,electrons]": [[14.1, 63.3, 1, "moved to the ionisation energy"], [14.4, 58.0, 2], [14.4, 69.6, 1], [14.8, 70.4, 1], [16.5, 63.9, 4], [17.9, 61.8, 2], [21.1, 58.0, 2], [21.4, 36.7, 1], [21.9, 59.6, 2], [23.1, 43.8, 1], [25.5, 67.0, 1], [27.7, 60.0, 1], [39.2, 69.8, 2], [40.2, 72.6, 2], [45.6, 43.2, 2], [562.2, 794.6, 6]], "BEB_cross_section_Å²": {"15 eV": 0.111, "20 eV": 0.834, "30 eV": 2.59, "50 eV": 4.61, "70 eV": 5.46, "100 eV": 5.8, "200 eV": 5.19, "500 eV": 3.33, "1000 eV": 2.09}, "its_peak": {"eV": 106, "Å²": 5.81}, "BEB_rate_coefficient_for_Maxwellian_electrons_m³_per_s": {"kT = 2 eV": {"value": 2.2e-17, "with_the_methods'_highest_and_lowest_ionisation_energies": [2.1e-17, 2.3e-17]}, "kT = 3 eV": {"value": 3.1e-16, "with_the_methods'_highest_and_lowest_ionisation_energies": [3e-16, 3.2e-16]}, "kT = 5 eV": {"value": 3.2e-15, "with_the_methods'_highest_and_lowest_ionisation_energies": [3.2e-15, 3.3e-15]}, "kT = 10 eV": {"value": 2.5e-14, "with_the_methods'_highest_and_lowest_ionisation_energies": [2.5e-14, 2.5e-14]}}, "on_G₀W₀'s_levels": {"G₀W₀_levels_[binding_eV,kinetic_eV,electrons,make-up]": [[12.1, 64.9, 1, "68% O 2p"], [12.8, 72.0, 2, "100% O 2p"], [13.7, 62.5, 2, "95% O 2p"], [14.4, 65.7, 2, "96% O 2p"], [15.1, 62.5, 2, "94% O 2p"], [15.6, 61.9, 2, "95% O 2p"], [19.0, 60.5, 2, "56% O 2p, 25% O 2s"], [19.4, 61.5, 2, "57% O 2p, 24% O 2s"], [19.6, 38.7, 1, "52% Cl 3p, 41% O 2p"], [20.4, 43.4, 1, "47% Cl 3p, 40% O 2p"], [22.6, 67.8, 1, "51% O 2s, 25% O 2p"], [23.6, 62.9, 1, "45% O 2s, 21% O 2p"], [34.0, 71.2, 4, "64% O 2s, 28% Cl 3p"], [39.3, 41.1, 2, "44% Cl 3s, 38% O 2s"], [525.4, 793.8, 6, "100% O 1s", "DFT's"]], "BEB_cross_section_Å²": {"15 eV": 0.245, "20 eV": 1.3, "30 eV": 3.44, "50 eV": 5.7, "70 eV": 6.57, "100 eV": 6.86, "200 eV": 6.02, "500 eV": 3.81, "1000 eV": 2.38}, "its_peak": {"eV": 100, "Å²": 6.86}, "BEB_rate_coefficient_for_Maxwellian_electrons_m³_per_s": {"kT = 2 eV": 3.9e-17, "kT = 3 eV": 5e-16, "kT = 5 eV": 4.7e-15, "kT = 10 eV": 3.3e-14}, "agreement": "Its first level, at 12.13 eV, is within 1% of ωB97M-V's vertical ionisation energy. Its peak is 18% above that on Hartree–Fock's levels, and its rate at kT = 3 eV is 64% above theirs."}, "in_ωB97M-V": {"dipole_moment_D": 0.98, "mean_polarisability_Å³": 4.56}, "atoms_in_ωB97X-D3(BJ)_Å": "Cl 0.000 0.000 0.000; O -1.005 0.544 0.875; O -0.122 0.425 -1.369; O 1.338 0.084 0.522", "run_times": ["ωB97X-D3(BJ) relaxations of a neutral species, with its vibrations, and its single points in four functionals and with spin–orbit coupling, and its ions at that structure, its Hartree–Fock orbitals and its dipole in small fields, in PySCF (4 atoms): 224 s on 4 vCPUs (AMD EPYC).", "ωB97X-D3(BJ) single points of a neutral and its cation, with the neutral's Hartree–Fock orbitals and G0W0 levels, in PySCF (4 atoms): 29 s on 4 vCPUs (AMD EPYC)."]}